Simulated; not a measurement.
{"formula": "Sr2SnVO6", "space_group": "P2_1/c", "property": "surface energy and band edges", "of": {"face": "(0 1 0)", "termination": "O, with O at 0.08 Å and Sr2SnVO2 at 1.33 Å beneath it as cut"}, "method": {"name": "r²SCAN+U (U = 1 eV on V) on a slab, with HSE06 for the band edges that are marked so", "program": "dft", "known_error": "Magnets with a gap are untested, and on ten faces of other crystals ionisation energies were on average 0.8 eV too low in r²SCAN and 0.4 eV off in HSE06, and up to 1.7 and 1.1 too low. No slab in those tests had a U."}, "notes": ["The slab was started in the crystal's magnetic order, and no other was tried at the face.", "The band edges are the crystal's own, and leave out the face's states in the gap.", "The moments are sizes, for each element's outermost atoms, however deep those lie. Each is within a sphere whose radius is about 0.4 of its atom's shortest bond, so a change in that bond at the face changes the value by that alone.", "The cut parts a slightly buckled plane of atoms, and a face that ends in the whole plane can have very different values.", "The cut breaks 27.0 Sr–O (2.70 to 3.09 Å), 4.5 Sn–O (2.09 Å) and 4.5 V–O (1.96 Å) bonds per nm², for the two new faces together.", "In the slab's middle, the orbitals that have a U started from the crystal's own filling. Near its faces they went on from a thinner slab's, which had started from that too. The free atoms were slightly shaken. The outer ions' other fillings weren't searched, and one may lie lower.", "The slab is bare and stoichiometric. A learned potential (PET-OMat) chose its cut and starting positions, from which r²SCAN+U relaxed it, with its middle held. A reconstruction may have been missed.", "The values leave out spin–orbit coupling.", "The remaining notes are on the crystal's structure and ground state.", "r²SCAN+U can choose the wrong magnetic order, or give one to a crystal that really has none.", "A U can give moments to a compound with one d electron that really has none, as it does the metal SrVO₃, and VO₂, whose ions really pair."], "caution": "Some of these results are doubtful; see the notes after them.", "values": {"surface_energy_J_per_m2": 1.25, "ionisation_energy_eV": 5.37, "electron_affinity_eV": 4.25, "ionisation_energy_hse06_eV": 6.49, "electron_affinity_hse06_eV": 3.72, "gap_at_face_eV": 0.86, "filled_surface_states_above_valence_top_eV": 0.25, "tensile_surface_stress_averaged_over_directions_N_per_m": -0.1, "outer_atoms_move_out_from_slab_middle_A": {"O": -0.23}, "moment_within_spheres_of_topmost_atoms_μB": {"V": 0.71}, "their_moment_within_spheres_in_the_crystal_μB": {"V": 0.8}}, "structure": {"cell": {"a": 5.597, "b": 5.574, "c": 9.701, "beta": 124.97}, "sites": [["Sr", "4e", 0.2533, 0.0103, 0.7509], ["Sn", "2a", 0, 0, 0], ["V", "2d", 0.5, 0, 0.5], ["O", "4e", 0.2036, 0.0047, 0.2539], ["O", "4e", 0.2735, 0.723, 0.0237], ["O", "4e", 0.2977, 0.2382, 0.0285]], "relaxed_in": "r²SCAN+U (U = 1 eV on V)", "starting_structure": "a calculated one from the Alexandria database", "slab": {"atoms": 60, "thickness_A": 16.7, "surface_cell": {"a": 5.6, "b": 7.95, "gamma": 89.7}}}, "ground_state": {"method": "r²SCAN+U", "program": "dft", "energy_above_hull_meV_per_atom": 49, "magnetic_order": "ferromagnetic"}, "notes_on_the_results": {"notes": ["In HSE06 the crystal and the slab may have their open shells in different states, so its band edges are less sure.", "The surface stress isn't converged with thickness: a thinner slab gives -0.5 N/m."]}, "run_times": {"this_property": ["The learned potential PET-OMat, first guess at the structure, which DFT may not use (20 atoms): 11 s on 4 vCPUs (Intel Xeon).", "The learned potential PET-OMat, screening and relaxations of candidate slabs, 4 runs (at most 96 atoms): from 90 s (1 face) to 5.4 min (14 faces) on 16 vCPUs (AMD EPYC), summing to 12 min.", "r²SCAN+U relaxation in a fixed cell, 11 runs (spin-polarised): from 38 s (20 atoms, 54 k-points, 6 steps) to 7.0 min (120 atoms, 6 k-points, cell with vacuum, 9 steps) on 16 vCPUs, summing to 27 min.", "r²SCAN+U single point (20 atoms, 54 k-points, spin-polarised): 21 s on 4 vCPUs (AMD EPYC).", "r²SCAN+U single point, 14 runs (spin-polarised): from 10 s (20 atoms, 60 k-points) to 3.0 min (60 atoms, 24 k-points, cell with vacuum) on 16 vCPUs, summing to 17 min.", "r²SCAN+U single point with band energies, 3 runs (spin-polarised, cell with vacuum): from 3.4 min (60 atoms, 16 k-points, bands at 38 k-points) to 7.3 min (120 atoms, 6 k-points, bands at 17 k-points) on 16 vCPUs (AMD EPYC), summing to 15 min.", "r²SCAN+U single point with band energies (20 atoms, 36 k-points, bands at 1 k-point, spin-polarised): 18 s on 4 vCPUs (AMD EPYC).", "HSE06 single point with band energies (20 atoms, 36 k-points, bands at 5 k-points, spin-polarised): 63 s on 16 vCPUs (AMD EPYC).", "HSE06 single point (80 atoms, 4 k-points, spin-polarised, cell with vacuum): 2.8 h on 32 vCPUs (AMD EPYC).", "HSE06 single point, 2 runs (40 atoms, 9 k-points, spin-polarised, cell with vacuum): 30 to 37 min each on 16 vCPUs (AMD EPYC).", "Together these used 126 vCPU-hours.", "These runs were for 4 cuts of its faces together."]}}